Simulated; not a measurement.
{"formula": "CaNi2Zn4", "space_group": "I4/mmm", "property": "orbital make-up of the electronic states", "method": {"name": "r²SCAN, with Löwdin's projections of the states", "program": "our DFT code", "known_error": "In our tests on 61 crystals, our DFT code and VASP agreed within 0.05 eV on a centre and 1 point on a share nine times in ten, but another choice of orbitals often changes a share by 10 to 60% of itself, and typically moves a centre by 0.1 eV, or by 0.3 for an early metal's d and 0.7 for a metal's p."}, "notes": ["Our DFT code projects the states on free atoms' orbitals, made orthogonal by Löwdin's method, and our own script averages over energy, so counts and shares are approximate.", "A shell's centre is the mean energy of the middle 80% of its filled states, over all its element's atoms, and its marks are the means around their 10% and 90% points. Its count includes its share of the bonds, so a formally empty shell has one too.", "In our tests against measurement (in arXiv:1505.05245 and arXiv:2007.11150), r²SCAN put the d states of Zn and Cd 1.6 to 3.2 eV too high.", "Energies are from the Fermi level, and states are counted down to −12 eV, or −17 for Zn 3d. A shell may have gaps between its marks, so its centre is a mean and needn't be a level. Weight in a distant band can pull a mark far out, and the centre too.", "Densities of states are of both spins, and are converged to about 5%, except beside narrow peaks and in dips. Those at the Fermi level are averaged over about 0.1 eV, so beside a steep edge they take in its tail.", "The empty d shell of Ca is projected on for the shares, and not for the counts.", "The d shell of Ca is wide enough to take in part of the neighbours' states, so its weight at the Fermi level can be too high."], "caution": "Some of these results are doubtful; see the notes after them.", "values": {"filled_shells": {"Ni 3d": {"electrons_per_atom": 9.0, "centre_eV": -1.57, "lower_mark_eV": -2.8, "upper_mark_eV": -0.6}, "Zn 3d": {"electrons_per_atom": 10.0, "centre_eV": -7.47, "lower_mark_eV": -7.9, "upper_mark_eV": -6.9}}, "states_at_the_fermi_level_per_eV_per_atom": 0.54, "mean_states_per_eV_per_atom_in_ranges_from_the_fermi_level": {"−1.5 to 0 eV": 1.08, "−0.3 to 0 eV": 0.63, "0 to 0.3 eV": 0.5, "0 to 1.5 eV": 0.34}, "shares_at_the_fermi_level_percent": {"Ni 3d": 35, "Ca 3d": 18, "Zn 3d": 1, "the rest": 45}, "states_at_the_fermi_level_per_eV_per_atom_of_its_element": {"Ca 3d": 0.68, "Ni 3d": 0.67, "Zn 3d": 0.011}}, "structure": {"cell": {"a": 6.372, "c": 4.997}, "sites": [["Ca", "2a", 0, 0, 0], ["Ni", "4d", 0, 0.5, 0.25], ["Zn", "8h", 0.3054, 0.3054, 0]], "relaxed_in": "r²SCAN", "starting_structure": "a calculated one from the Alexandria database"}, "ground_state": {"method": "r²SCAN", "program": "our DFT code", "energy_above_hull_meV_per_atom": 94, "magnetic_order": "none"}, "notes_on_the_results": {"notes": ["Within 1.5 eV of the Fermi level the density of states, per eV and atom and averaged over about 0.1 eV, is highest (2.13) at −1.45 eV. It stays above half of that from −1.98 to −1.18 eV, which reaches beyond those 1.5 eV. Within 1.5 eV of the Fermi level it is lowest (0.25) at the upper end of that range.", "The rest of the states lies in shells that aren't named, such as most elements' outer s, or in no orbital, as between the atoms. At the Fermi level it is so large that the named shells are a poor description. Most metals' empty p shells aren't projected on, so their neighbours' counts and shares take in part of that weight."]}, "run_times": {"this_property": ["Our DFT code, r²SCAN single point with density of states, 2 runs (7 atoms, 9×9×9 k-mesh, 17×17×17 k-mesh for the density of states): 16 s each on 16 vCPUs (AMD EPYC).", "Of these, the runs added for the analysis of the shells (methods run: r²SCAN) used 4.3 vCPU-minutes.", "Of these, the runs added for the analysis of the Fermi level (methods run: r²SCAN) used 4.3 vCPU-minutes.", "A calculation may also rest on runs that weren't added for it."]}}